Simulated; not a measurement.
{"formula": "NH4Eu(SO4)2", "space_group": "P2_1/c", "property": "relaxed structure and formation energy", "method": {"name": "r²SCAN+rVV10", "program": "dft", "known_error": "On layered crystals in our tests, it missed measured formation enthalpies by 0.08 eV per atom and volumes by 1.9% on average. Its competing phases and elements may have used any of our builds. Put on one zero, their energies agreed within 0.13 meV per atom in nine of ten, but about one magnetic run in fifty ended in another state."}, "notes": ["The hull is built from a list of measured and predicted phases of these elements, in the same method. Most of those were relaxed by a learned potential and then loosely by DFT, which in a few left the potential's cell as it was.", "The formation energy leaves out zero-point energy, which matters with so much hydrogen, and in our tests those of compounds rich in N–H bonds lay 0.06 to 0.19 eV per atom below their measured enthalpies.", "A label such as H1 counts that element's sites, in the structure's order.", "Our list of phases has no other structure of this formula, so none was compared.", "r²SCAN puts Eu's filled 4f levels too high, which narrows the gap of a compound of divalent Eu or closes it, and its volume can be 5% too small. It also binds trivalent Eu too weakly, by about 0.6 eV for each Eu atom beyond its usual error, in our test against measurement.", "Beside the open 4f shell of trivalent Ce, Eu or Yb, the gap in r²SCAN+rVV10 usually opens at the 4f levels, and was 4 to 8 times too narrow in our tests on five oxides.", "r²SCAN+rVV10 can choose the wrong magnetic order, or give one to a crystal that really has none."], "caution": "Some of these results are doubtful; see the notes after them.", "structure": {"cell": {"a": 8.694, "b": 7.09, "c": 10.661, "beta": 91.76}, "sites": [["N", "4e", 0.0695, 0.1483, 0.3408], ["H", "4e", 0.0174, 0.6018, 0.1047], ["H", "4e", 0.0322, 0.138, 0.2487], ["H", "4e", 0.0927, 0.2133, 0.8631], ["H", "4e", 0.1653, 0.0667, 0.3549], ["Eu", "4e", 0.4458, 0.6719, 0.6519], ["S", "4e", 0.2317, 0.6655, 0.4165], ["S", "4e", 0.3212, 0.1681, 0.6117], ["O", "4e", 0.1031, 0.5467, 0.3777], ["O", "4e", 0.1556, 0.1537, 0.6067], ["O", "4e", 0.2078, 0.7383, 0.0382], ["O", "4e", 0.2658, 0.6918, 0.8195], ["O", "4e", 0.3716, 0.1619, 0.188], ["O", "4e", 0.3728, 0.549, 0.4449], ["O", "4e", 0.3857, 0.1697, 0.4857], ["O", "4e", 0.3968, 0.01, 0.6854]], "relaxed_in": "r²SCAN+rVV10", "before_relaxation": {"source": "a measured one from the Crystallography Open Database", "space_group": "P2_1/c", "cell": {"a": 8.861, "b": 7.118, "c": 10.669, "beta": 91.32}, "sites": [["N", "4e", 0.0661, 0.1472, 0.3431], ["H", "4e", 0.018, 0.604, 0.114], ["H", "4e", 0.04, 0.169, 0.26], ["H", "4e", 0.1, 0.242, 0.88], ["H", "4e", 0.142, 0.057, 0.347], ["Eu", "4e", 0.4475, 0.6701, 0.6514], ["S", "4e", 0.2374, 0.6633, 0.4146], ["S", "4e", 0.3256, 0.1674, 0.6128], ["O", "4e", 0.1122, 0.5489, 0.3758], ["O", "4e", 0.1639, 0.1495, 0.61], ["O", "4e", 0.2148, 0.7407, 0.0366], ["O", "4e", 0.2716, 0.6947, 0.8189], ["O", "4e", 0.3738, 0.1625, 0.1902], ["O", "4e", 0.3759, 0.5484, 0.4412], ["O", "4e", 0.3887, 0.1733, 0.4867], ["O", "4e", 0.4, 0.0114, 0.6845]]}}, "values": {"formation_energy_eV_per_atom": -1.608, "energy_above_hull_meV_per_atom": 0, "cohesive_energy_eV_per_atom": 4.45, "band_gap_eV": 0.54, "gap_is_direct": true, "least_direct_gap_eV": 0.54, "density_g_per_cm3": 3.66, "volume_Å3_per_atom": 10.26, "magnetic_order": "ferromagnetic", "kind_of_order_is_decided_in_this_method": false, "net_moment_μB_per_formula_unit": 6.0, "dimensions_of_bonding": 2, "is_polar": false, "nearest_neighbours_Å": {"N–H": 1.02, "S–O": 1.44, "Eu–O": 2.39}, "neighbours": {"N": "4 H (2 at 1.02 and 2 at 1.03 Å)", "H1 and H4": "1 N at 1.02 Å, facing 1 O at 2.06 to 2.07 Å (N–H···O 131 to 145°)", "H2 and H3": "1 N at 1.03 Å, facing 1 O at 1.85 to 1.88 Å (N–H···O 152 to 168°)", "Eu": "9 O at 2.39 to 2.58 Å", "S1 and S2": "4 O at 1.44 to 1.51 Å", "O1 and O2": "1 S at 1.44 to 1.45 Å", "O3, O4 and O7": "1 S at 1.47 to 1.49 Å and 1 Eu at 2.39 to 2.45 Å", "O5, O6 and O8": "1 S at 1.50 to 1.51 Å and 2 Eu at 2.44 to 2.58 Å"}, "lowest_mixture_of_other_formulas": [{"formula": "Eu2(SO4)3", "space_group": "C2/c", "share_of_atoms": 0.531, "formation_energy_eV_per_atom": -2.167, "structure_is_by_analogy": true}, {"formula": "(NH4)2SO4", "space_group": "Pna2_1", "share_of_atoms": 0.469, "formation_energy_eV_per_atom": -0.92, "structure_is_from": "the Materials Project"}], "energy_above_that_mixture_meV_per_atom": -26}, "measured": ["Measured at an unlisted temperature: a = 8.861 Å, b = 7.118 Å, c = 10.669 Å and β = 91.32° (Ruiz-Valero et al., Journal of Materials Chemistry, 2002; COD 7205036). The relaxed volume is 2.4% smaller. In the measured cell, the relaxed fractional coordinates put every atom but H within 0.09 Å of its measured place, and every H within 0.28 Å. A measured place of H is often rough, above all where it was found with X-rays, which hardly see H and put it too near the atom that it is bonded to.", "Measured: volume 10.51 Å³/atom (296 K, diffraction)."], "notes_on_the_results": {"notes": ["DFT reaches this structure both by itself and after a learned potential has taken the relaxation's first steps. No distortion of lower symmetry was looked for, except any that an order of spins or orbitals brings, so the crystal may be unstable against one.", "Through its 9 O, Eu shares edges with 3 Eu and 2 S, and corners with 5 S. Through its 4 O, S1 shares an edge with 1 Eu, and corners with 2 Eu. Through its 4 O, S2 shares an edge with 1 Eu, and corners with 3 Eu. That count leaves out N.", "The strongest bonds, judged by their lengths, form layers and separate NH₄ groups, and the shortest contact between those is H–O at 1.85 Å. Between atoms other than H it is N–O at 2.83 Å.", "The formation energy is relative to N₂ molecules, H₂ molecules, distorted bcc Eu (antiferromagnetic in r²SCAN+rVV10), orthorhombic S₈ and O₂ molecules.", "The relaxed crystal is itself among the listed phases, one from the Materials Project, and the Materials Project or the COD lists a sample in its space group.", "Its Eu has a moment of about 6 μB, which marks it as trivalent, or nearly so. The real trivalent ion has no moment in its ground state, since its orbital moment, which is left out here, cancels its spin. r²SCAN+rVV10 also puts its one empty majority-spin 4f level at or just above the Fermi level, which closes any real gap or makes it far too narrow.", "The magnetic order is undecided, since the lowest states are too close to rank with confidence.", "The band gap is direct, at Γ. Both edges of the gap belong to the majority spin. The conduction bands are as low at a point near k = (0.27, 0.11, −0.44), to within 0.01 eV. Here k is in the reciprocal axes of the conventional cell."]}, "run_times": {"relaxation_and_ground_state": ["The learned potential PET-OMat, first guess at the structure, which DFT may not use (64 atoms): 23 s on 4 vCPUs (AMD EPYC).", "r²SCAN+rVV10 single point, 19 runs (spin-polarised): from 24 s (64 atoms, 18 k-points) to 73 s (64 atoms, 96 k-points) on 16 vCPUs (AMD EPYC), summing to 13 min.", "r²SCAN+rVV10 relaxation, 6 runs (spin-polarised): from 40 s to 2.7 min (both of those: 64 atoms, 72 k-points, 2 steps) on 16 vCPUs (AMD EPYC), summing to 8.2 min.", "r²SCAN+rVV10 single point with band energies, 2 runs (64 atoms, 72 k-points, spin-polarised): 69 s (bands at 20 k-points) and 2.0 min (bands at 94 k-points) on 16 vCPUs (AMD EPYC).", "Together these used 6.5 vCPU-hours."]}}